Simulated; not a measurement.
{"defect": "a vacancy of C", "place": "3.7 Å into the 4H-SiC from interface 1, 4H-SiC(1-100) under SiO₂", "stack": "SiO₂ on 4H-SiC(1-100)", "series": ["the C vacancy in a stack of SiO₂ on 4H-SiC(1-100), by its depth at interface 1, 4H-SiC(1-100) under SiO₂"], "model": "The clean cell has 265 atoms and is 12.3 × 10.1 Å in the plane. It repeats 13 Å of 4H-SiC and 12 Å of amorphous SiO₂, with no vacuum. In the plane the 4H-SiC has r²SCAN's lattice constant (a = 3.078 Å). The film is one small, fully bonded network of about 2.2 g/cm³, which stands in for the glass. Interface 1 has seven Si–O, four C–Si and three C–O bonds to the film. Interface 2 has seven Si–O, five C–Si and two C–O bonds to the film. The cell is one of 48 networks that were annealed by switching bonds under a model of springs, with four H atoms on chosen sorts of site. The learned potential PET-MAD relaxed the lowest, and r²SCAN chose among eight for a low energy, a clean gap, a small field in the channel and a usual density. The cell was aged until 47 anneals and pushes with PET-MAD proposed nothing that r²SCAN put 0.01 eV lower. r²SCAN then relaxed its atoms and its period. A real interface has many local structures, and this is only one.", "method": "Plane-wave PAW DFT in our DFT code, with waves that fade out about a cutoff of 510 eV and end at 561, the one k-point (¼, ¼, ¼) and 0.01 eV of Gaussian smearing. The meta-GGA r²SCAN and the screened hybrid HSE06 each relaxed all the atoms, at a fixed lattice. The learned potential PET-MAD, which knows no charge, relaxed 80 starts near this site and proposed 32 forms. Rough neutral single points, and then the relaxed states' orbitals, suggested which charges could be stable with the Fermi level between about -0.2 and 3.4 eV on HSE06's scale below. No charge past ±4 was tried, nor past ±2 in a cell that differs from the clean one only by an O atom or an added H. r²SCAN relaxed the likeliest forms, and some that were built by rule, with the charge +4, +3, +2, +1, 0, −1, −2, −3 or −4. In each charge that it held, it also relaxed any new form among the lowest two that another learned potential found from those forms and 32 or more distortions. That search had two rounds, whose starts and forms are counted together, repeats included. The second had more and other distortions, and handed up to twice as many forms to r²SCAN. HSE06 relaxed the lowest of them and further starts, with the charge +2, +1, 0, −1 or −2. Each charge's lowest state was then solved again, in every functional, with a free spin and a search for lower electronic states. A charge counts only if it stays at the defect. Its periodic images are removed by this study's own solution of Komsa and Pasquarello's model, with a Gaussian charge and a fitted dipole between layers of calculated permittivity, lined up at the far atoms. As a check, HSE06 relaxed each state again in a cell of twice the area, without that search. A layer's band edges are calculated apart, in the same functional on a k-mesh, and lined up by the potential at its inner atoms. They are the bulk material's, and lack a thin layer's confinement, though a monolayer's are those of the lone sheet. A crystal's have r²SCAN's shift from spin–orbit coupling, which nothing else has, and a glass's lie in the tails of its bands. No energy has vibrations or temperature.", "known_errors": "Against 10 measured levels of dangling bonds at Si and SiC under SiO₂, HSE06 was 0.58 eV off on average (28% of the gap). That failed our check, as it did no better between like cases than predicting no change. On Si its +1/0 levels were on average 0.31 eV too low (28%), and its 0/−1 levels 0.13 eV too high (12%). On SiC those of a C adatom over a second-layer C, which may not be the measured centre, were 2.01 eV too high (62%). On the hollow site, which was tried afterwards, its +1/0 level was 0.43 eV too low (13%), and its 0/−1 level 0.92 eV too high (28%). Against 46 measured levels of main-group defects in bulk crystals, placed in the middle of such stacks' channels, HSE06 gave a value for 43, and was 0.13 eV off on average (7% of the gap). That missed our marks, but beat predicting no change between like cases. Against 24 measured levels of transition metals placed likewise, HSE06 was 0.18 eV off on average (13% of the gap). That passed our check. Against 9 measured levels in insulators, which are less surely assigned, HSE06 gave a value for 7, and was 0.54 eV off on average (8% of the insulator's calculated gap), mostly too low. That missed our marks, but beat predicting no change between like cases. Against 36 measured valence offsets at insulators, HSE06 was 0.73 eV off on average (36% of their size), mostly too low. That missed our marks, but beat predicting no change between like cases. HSE06's isotropic hyperfine couplings were a median of 22% from 9 measured ones. That missed our marks, but beat predicting no change between like cases. A 4×4 k-mesh moved r²SCAN's formation energies of seven defects by up to 0.03 eV (about 1%) in a stack on Si that is 12 Å wide, and a Si vacancy's by 0.18 eV (about 5%) in one of 11 Å. The search for forms had one round unless the method says two, and it can miss a lower one, above all in a glass. After one round, a harder search put some charge over 0.1 eV lower in r²SCAN in 18 of 70 random defects, by 0.55 eV on average (19% of those formation energies) and up to 1.3. After two, a third round did so in 8 of 50 others, by 0.47 eV on average (23% of those formation energies) and up to 1.0. A state with fewer than two unpaired electrons had our DFT code's light search for lower electronic states, and its standard one lowered none of 180 such states. In 139 defects, VASP's r²SCAN levels on the same structures differed by 0.02 eV on average (0.8% of the first layer's HSE06 gap).", "conventions": "Edges, levels and orbitals count from each functional's own valence edge of 4H-SiC, where that layer comes nearest to the defect. A formation energy has the Fermi level there, and exchanges atoms with graphite. A solid element has its r²SCAN structure, a dense k-mesh, and no spin unless it's Cr, Mn, Fe, Co or Ni. Atoms keep their numbers in the clean stack. The near atoms' places count from the defect's centre, with z across the layers. Each is at its periodic image nearest that, so a bond may cross the cell's edge. An IAO charge is an atom's charge in our DFT code's intrinsic atomic orbitals. A distortion includes any shift of whole layers against each other, which so small a cell can exaggerate.", "the_site_in_the_clean_stack_in_HSE06": {"atoms": [{"atom": "C116", "bonds_angstrom": ["Si 1.892", "Si 1.895", "Si 1.897", "Si 1.920"], "bond_angles_degrees": [107.2, 108.0, 109.4, 110.7, 110.7, 110.7], "iao_charge": -1.04}], "distances_between_its_neighbours_angstrom": [3.05, 3.07, 3.09, 3.14, 3.14, 3.14]}, "band_edges_eV": {"HSE06": {"4H-SiC": {"valence": 0.0, "conduction": 3.13}, "amorphous SiO₂": {"valence": -2.15, "conduction": 5.32}}, "HISS": {"4H-SiC": {"valence": 0.0, "conduction": 3.67}, "amorphous SiO₂": {"valence": -2.49, "conduction": 6.05}}, "TASK": {"4H-SiC": {"valence": 0.0, "conduction": 2.96}, "amorphous SiO₂": {"valence": -1.96, "conduction": 6.53}}, "r²SCAN": {"4H-SiC": {"valence": 0.0, "conduction": 2.6}, "amorphous SiO₂": {"valence": -1.73, "conduction": 4.63}}, "G₀W₀ from HSE06, in the bulk crystal, on HSE06's scale, with no like correction to the defect's levels": {"known_error": "G₀W₀'s edges aren't shown to be better than the hybrids'. It has no vertex terms or vibrations, its gap of Si is 1.41 eV, or 26% over the 1.12 measured at room temperature, and a start from r²SCAN made seven crystals' gaps 6 to 15% narrower.", "4H-SiC": {"valence": -0.68, "conduction": 3.01}}}, "lowest held charges as the Fermi level rises through the gap of 4H-SiC": {"HSE06": ["+2", "+1", "0", "−1", "−2"], "HISS": ["+2", "+1", "0", "−1", "−2"], "TASK": ["+2", "+1", "0", "−2"], "r²SCAN": ["+2", "+1", "0", "−1", "−2"]}, "charge_transition_levels": [{"charges": "+2/+1", "eV": {"HSE06": 1.32, "HISS": 1.68, "TASK": 1.01, "r²SCAN": 0.89}, "against 4H-SiC": {"in the gap": ["HSE06", "HISS", "TASK", "r²SCAN"]}, "in_HSE06": {"both_charges_can_be_the_lowest": true, "mass_weighted_distortion_angstrom_root_u": 1.6, "from the edges of 4H-SiC, eV": {"over_valence": 1.32, "under_conduction": 1.81}, "from the edges of amorphous SiO₂, eV": {"over_valence": 3.48, "under_conduction": 3.99}, "at the fixed atoms of charge +2": {"vertical_level_eV": 1.82, "relaxation_energy_eV": 0.49}, "at the fixed atoms of charge +1": {"vertical_level_eV": 0.81, "relaxation_energy_eV": 0.52}, "eV in a cell of twice the area": 1.3}}, {"charges": "+1/0", "eV": {"HSE06": 1.61, "HISS": 2.04, "TASK": 1.31, "r²SCAN": 1.31}, "against 4H-SiC": {"in the gap": ["HSE06", "HISS", "TASK", "r²SCAN"]}, "in_HSE06": {"both_charges_can_be_the_lowest": true, "mass_weighted_distortion_angstrom_root_u": 3.5, "from the edges of 4H-SiC, eV": {"over_valence": 1.61, "under_conduction": 1.53}, "from the edges of amorphous SiO₂, eV": {"over_valence": 3.76, "under_conduction": 3.71}, "at the fixed atoms of charge +1": {"vertical_level_eV": 2.46, "relaxation_energy_eV": 0.85}, "at the fixed atoms of charge 0": {"vertical_level_eV": 0.81, "relaxation_energy_eV": 0.8}, "eV in a cell of twice the area": 1.6}}, {"charges": "0/−1", "eV": {"HSE06": 2.73, "HISS": 3.16, "TASK": 2.51, "r²SCAN": 2.26}, "against 4H-SiC": {"in the gap": ["HSE06", "HISS", "TASK", "r²SCAN"]}, "in_HSE06": {"both_charges_can_be_the_lowest": true, "mass_weighted_distortion_angstrom_root_u": 2.2, "from the edges of 4H-SiC, eV": {"over_valence": 2.73, "under_conduction": 0.4}, "from the edges of amorphous SiO₂, eV": {"over_valence": 4.89, "under_conduction": 2.59}, "at the fixed atoms of charge 0": {"vertical_level_eV": 3.28, "relaxation_energy_eV": 0.55}, "at the fixed atoms of charge −1": {"vertical_level_eV": 2.1, "relaxation_energy_eV": 0.63}, "eV in a cell of twice the area": 2.73}}, {"charges": "−1/−2", "eV": {"HSE06": 2.81, "HISS": 3.2, "TASK": 2.48, "r²SCAN": 2.44}, "against 4H-SiC": {"in the gap": ["HSE06", "HISS", "TASK", "r²SCAN"]}, "in_HSE06": {"both_charges_can_be_the_lowest": true, "note": "The two charges differ in their bonds, so the distortion and any relaxation energy include that rebonding, which may have a barrier.", "from the edges of 4H-SiC, eV": {"over_valence": 2.81, "under_conduction": 0.32}, "from the edges of amorphous SiO₂, eV": {"over_valence": 4.97, "under_conduction": 2.51}, "at the fixed atoms of charge −1": {"vertical_level_eV": 3.56, "relaxation_energy_eV": 0.75}, "at the fixed atoms of charge −2": {"vertical_level_eV": 2.21, "relaxation_energy_eV": 0.6}, "eV in a cell of twice the area": 2.86}}], "U = E(q+1) + E(q−1) − 2E(q), in eV, by q": {"+1": {"HSE06": 0.28, "HISS": 0.36, "TASK": 0.3, "r²SCAN": 0.42}, "0": {"HSE06": 1.12, "HISS": 1.12, "TASK": 1.21, "r²SCAN": 0.94}, "−1": {"HSE06": 0.08, "HISS": 0.04, "TASK": -0.03, "r²SCAN": 0.18}}, "charge_states": [{"charge": "+2", "formation_energy_eV": {"HSE06": 1.8, "HISS": 1.56, "r²SCAN": 2.53}, "in_HSE06": {"net_spin_moment_mu_B": 0, "atoms": [{"atom": "Si114", "bonds_angstrom": {"C128": 1.837, "C96": 1.845, "C123": 1.856}, "bond_angles_degrees": [112.5, 114.3, 115.5], "iao_charge": 0.93, "iao_charge_in_the_clean_stack": 1.06}, {"atom": "Si103", "bonds_angstrom": {"C115": 1.841, "C84": 1.841, "C104": 1.853}, "bond_angles_degrees": [111.9, 112.8, 114.2], "iao_charge": 0.9, "iao_charge_in_the_clean_stack": 1.05}, {"atom": "Si97", "bonds_angstrom": {"C75": 1.843, "C107": 1.846, "C98": 1.857}, "bond_angles_degrees": [112.1, 112.8, 114.0], "iao_charge": 0.88, "iao_charge_in_the_clean_stack": 1.05}, {"atom": "Si135", "bonds_angstrom": {"C138": 1.839, "C136": 1.842, "C150": 1.876}, "bond_angles_degrees": [114.6, 116.4, 117.2], "iao_charge": 0.96, "iao_charge_in_the_clean_stack": 1.04}], "distances_across_the_defect_angstrom": {"Si103–Si97": 3.24, "Si114–Si97": 3.28, "Si114–Si103": 3.32, "Si103–Si135": 3.44, "Si97–Si135": 3.44, "Si114–Si135": 3.45}, "largest_move_of_a_host_atom_angstrom": {"within 5 Å": 0.23, "beyond": 0.04}, "localised_orbitals": [{"eV": 1.68, "spin": "both", "filling": 0.0, "share_on_the_near_atoms": 0.78, "largest_shares": {"Si135": 0.33, "Si97": 0.09, "Si103": 0.07}}, {"eV": 1.99, "spin": "both", "filling": 0.0, "share_on_the_near_atoms": 0.72, "largest_shares": {"Si114": 0.23, "Si103": 0.17, "Si97": 0.05, "C123": 0.05}}, {"eV": 2.09, "spin": "both", "filling": 0.0, "share_on_the_near_atoms": 0.72, "largest_shares": {"Si97": 0.21, "Si103": 0.13, "Si114": 0.1, "C107": 0.04}}], "included_correction_for_periodic_images_eV": 0.36, "near_atoms_angstrom": {"Si103": [-1.61, 0.66, -1.03], "Si97": [1.63, 0.65, -1.01], "Si114": [0.04, -2.05, -0.04], "Si135": [-0.02, 0.72, 2.02], "C128": [-1.53, -2.5, 0.81], "C115": [-3.05, -0.02, -0.1], "C107": [3.05, -0.02, -0.06], "C150": [-1.63, -0.05, 2.6], "C104": [-1.51, 2.51, -0.94], "C123": [1.57, -2.49, 0.9], "C98": [1.54, 2.51, -0.92], "C96": [0.03, -2.51, -1.82], "C136": [-0.02, 2.55, 1.79], "C84": [-1.51, -0.02, -2.74], "C138": [1.54, 0.04, 2.72], "C75": [1.53, -0.02, -2.72], "Si118": [0.0, 3.14, -0.03]}}, "change of HSE06's formation energy in a cell of twice the area, eV": 0.01, "higher_forms_without_the_electronic_search": {"r²SCAN": [{"eV_higher": 1.18, "net_spin_moment_mu_B": 0, "new_bonds_angstrom": {"C128–C150": 1.67, "Si149–O210": 1.67}, "broken_bonds_angstrom": {"Si126–C128": 2.31, "C128–Si149": 2.73, "C150–O210": 2.66}}]}}, {"charge": "+1", "formation_energy_eV": {"HSE06": 3.12, "HISS": 3.24, "r²SCAN": 3.43}, "in_HSE06": {"net_spin_moment_mu_B": 1, "atoms": [{"atom": "Si114", "bonds_angstrom": {"C128": 1.852, "C96": 1.868, "C123": 1.871}, "bond_angles_degrees": [110.9, 112.2, 113.3], "iao_charge": 0.93, "iao_charge_in_the_clean_stack": 1.06}, {"atom": "Si103", "bonds_angstrom": {"C84": 1.856, "C104": 1.876, "C115": 1.877}, "bond_angles_degrees": [108.8, 109.9, 113.0], "iao_charge": 0.85, "iao_charge_in_the_clean_stack": 1.05}, {"atom": "Si97", "bonds_angstrom": {"C75": 1.853, "C98": 1.884, "C107": 1.884}, "bond_angles_degrees": [108.0, 110.8, 113.2], "iao_charge": 0.81, "iao_charge_in_the_clean_stack": 1.05}, {"atom": "Si135", "bonds_angstrom": {"C150": 1.867, "C138": 1.877, "C136": 1.895}, "bond_angles_degrees": [111.1, 114.5, 117.2], "iao_charge": 0.7, "iao_charge_in_the_clean_stack": 1.04}], "distances_across_the_defect_angstrom": {"Si103–Si97": 3.04, "Si114–Si97": 3.13, "Si114–Si103": 3.16, "Si114–Si135": 3.32, "Si103–Si135": 3.37, "Si97–Si135": 3.42}, "largest_move_of_a_host_atom_angstrom": {"within 5 Å": 0.21, "beyond": 0.1}, "hirshfeld_spins": {"Si135": 0.39, "Si97": 0.1, "Si103": 0.07}, "hyperfine_couplings_MHz": [{"atom": "Si135", "isotope": "Si-29", "isotropic": -327.9, "principal_values": [-444.6, -270.3, -268.9]}, {"atom": "Si97", "isotope": "Si-29", "isotropic": -87.4, "principal_values": [-111.5, -76.2, -74.5]}, {"atom": "C150", "isotope": "C-13", "isotropic": 82.9, "principal_values": [81.1, 81.9, 85.6]}, {"atom": "Si103", "isotope": "Si-29", "isotropic": -41.4, "principal_values": [-52.1, -36.7, -35.4]}], "localised_orbitals": [{"eV": 0.96, "spin": "up", "filling": 1.0, "share_on_the_near_atoms": 0.8, "largest_shares": {"Si135": 0.32, "Si97": 0.1, "Si103": 0.08, "C138": 0.05}}, {"eV": 2.31, "spin": "up", "filling": 0.0, "share_on_the_near_atoms": 0.73, "largest_shares": {"Si114": 0.27, "Si103": 0.12, "Si97": 0.06, "C123": 0.05}}, {"eV": 2.34, "spin": "down", "filling": 0.0, "share_on_the_near_atoms": 0.74, "largest_shares": {"Si114": 0.2, "Si103": 0.14, "Si97": 0.1, "Si135": 0.07}}, {"eV": 2.48, "spin": "up", "filling": 0.0, "share_on_the_near_atoms": 0.71, "largest_shares": {"Si97": 0.2, "Si103": 0.17, "Si114": 0.07, "C115": 0.05}}], "included_correction_for_periodic_images_eV": 0.1, "near_atoms_angstrom": {"Si103": [-1.5, 0.63, -1.03], "Si97": [1.53, 0.61, -1.03], "Si114": [0.03, -1.95, -0.04], "Si135": [-0.04, 0.67, 2.01], "C115": [-3.0, -0.01, -0.1], "C128": [-1.52, -2.48, 0.82], "C107": [3.02, -0.02, -0.07], "C104": [-1.49, 2.5, -0.94], "C123": [1.57, -2.47, 0.9], "C98": [1.53, 2.5, -0.93], "C96": [0.03, -2.51, -1.82], "C136": [-0.01, 2.55, 1.8], "Si118": [0.01, 3.13, -0.01], "C84": [-1.51, -0.02, -2.77], "C150": [-1.63, -0.02, 2.7], "C75": [1.55, -0.02, -2.77], "C138": [1.56, 0.05, 2.77]}}, "change of HSE06's formation energy in a cell of twice the area, eV": -0.01}, {"charge": "0", "formation_energy_eV": {"HSE06": 4.73, "HISS": 5.27, "r²SCAN": 4.74}, "in_HSE06": {"net_spin_moment_mu_B": 0, "atoms": [{"atom": "Si114", "bonds_angstrom": {"C128": 1.867, "C123": 1.887, "C96": 2.007}, "bond_angles_degrees": [103.0, 105.3, 114.5], "iao_charge": 0.77, "iao_charge_in_the_clean_stack": 1.06}, {"atom": "Si103", "bonds_angstrom": {"C84": 1.865, "C104": 1.877, "C115": 1.964}, "bond_angles_degrees": [104.5, 105.4, 113.7], "iao_charge": 0.74, "iao_charge_in_the_clean_stack": 1.05}, {"atom": "Si97", "bonds_angstrom": {"C75": 1.865, "C98": 1.879, "C107": 1.971}, "bond_angles_degrees": [104.9, 105.2, 113.6], "iao_charge": 0.73, "iao_charge_in_the_clean_stack": 1.05}, {"atom": "Si135", "bonds_angstrom": {"C150": 1.873, "C138": 1.876, "C136": 1.989}, "bond_angles_degrees": [106.0, 108.3, 117.8], "iao_charge": 0.69, "iao_charge_in_the_clean_stack": 1.04}], "distances_across_the_defect_angstrom": {"Si103–Si97": 2.74, "Si114–Si135": 2.81, "Si114–Si97": 3.12, "Si114–Si103": 3.14, "Si103–Si135": 3.27, "Si97–Si135": 3.28}, "largest_move_of_a_host_atom_angstrom": {"within 5 Å": 0.25, "beyond": 0.1}, "localised_orbitals": [{"eV": 0.98, "spin": "both", "filling": 1.0, "share_on_the_near_atoms": 0.8, "largest_shares": {"Si135": 0.15, "Si97": 0.12, "Si103": 0.12, "Si114": 0.11}}, {"eV": 3.13, "spin": "both", "filling": 0.0, "share_on_the_near_atoms": 0.68, "largest_shares": {"Si114": 0.17, "Si135": 0.13, "Si103": 0.07, "Si97": 0.07}}, {"eV": 3.22, "spin": "both", "filling": 0.0, "share_on_the_near_atoms": 0.64, "largest_shares": {"Si97": 0.14, "Si103": 0.14, "Si114": 0.07, "Si135": 0.05}}], "included_correction_for_periodic_images_eV": 0.0, "near_atoms_angstrom": {"Si114": [0.02, -1.82, 0.21], "Si103": [-1.36, 0.69, -1.07], "Si97": [1.38, 0.69, -1.06], "Si135": [-0.02, 0.44, 1.89], "C115": [-2.94, -0.01, -0.13], "C107": [2.94, -0.02, -0.09], "C96": [0.02, -2.41, -1.71], "C136": [-0.01, 2.42, 1.73], "C128": [-1.56, -2.56, 0.87], "C104": [-1.51, 2.56, -0.98], "C98": [1.54, 2.55, -0.96], "Si118": [0.01, 3.14, -0.04], "C150": [-1.64, -0.08, 2.68], "C123": [1.59, -2.54, 0.95], "C84": [-1.52, 0.02, -2.81], "C75": [1.55, 0.02, -2.8], "C138": [1.57, -0.01, 2.78]}}, "change of HSE06's formation energy in a cell of twice the area, eV": -0.02, "higher_forms_without_the_electronic_search": {"HSE06": [{"eV_higher": 0.33, "net_spin_moment_mu_B": 2}], "r²SCAN": [{"eV_higher": 0.14, "net_spin_moment_mu_B": 0}, {"eV_higher": 0.22, "net_spin_moment_mu_B": 2}, {"eV_higher": 0.32, "net_spin_moment_mu_B": 0}]}}, {"charge": "−1", "formation_energy_eV": {"HSE06": 7.46, "HISS": 8.43, "r²SCAN": 6.99}, "in_HSE06": {"net_spin_moment_mu_B": 1, "atoms": [{"atom": "Si114", "bonds_angstrom": {"C123": 1.9, "C128": 1.925, "C96": 2.0}, "bond_angles_degrees": [100.7, 108.2, 109.5], "iao_charge": 0.67, "iao_charge_in_the_clean_stack": 1.06}, {"atom": "Si103", "bonds_angstrom": {"C104": 1.884, "C84": 1.903, "C115": 1.97}, "bond_angles_degrees": [102.5, 104.9, 112.8], "iao_charge": 0.68, "iao_charge_in_the_clean_stack": 1.05}, {"atom": "Si97", "bonds_angstrom": {"C75": 1.891, "C98": 1.95, "C107": 2.0}, "bond_angles_degrees": [99.8, 103.9, 108.4], "iao_charge": 0.7, "iao_charge_in_the_clean_stack": 1.05}, {"atom": "Si135", "bonds_angstrom": {"C150": 1.876, "C138": 1.912, "C136": 1.972}, "bond_angles_degrees": [106.2, 109.2, 115.0], "iao_charge": 0.54, "iao_charge_in_the_clean_stack": 1.04}], "distances_across_the_defect_angstrom": {"Si103–Si97": 2.64, "Si114–Si97": 2.81, "Si114–Si135": 2.91, "Si114–Si103": 3.08, "Si97–Si135": 3.16, "Si103–Si135": 3.19}, "largest_move_of_a_host_atom_angstrom": {"within 5 Å": 0.26, "beyond": 0.11}, "hirshfeld_spins": {"Si114": 0.18, "Si135": 0.14, "Si103": 0.11, "Si97": 0.11}, "hyperfine_couplings_MHz": [{"atom": "Si114", "isotope": "Si-29", "isotropic": -313.1, "principal_values": [-360.4, -292.0, -286.8]}, {"atom": "Si135", "isotope": "Si-29", "isotropic": -198.0, "principal_values": [-236.7, -179.5, -177.7]}, {"atom": "Si103", "isotope": "Si-29", "isotropic": -137.1, "principal_values": [-160.6, -126.1, -124.6]}, {"atom": "C96", "isotope": "C-13", "isotropic": 62.6, "principal_values": [57.3, 57.6, 73.0]}], "localised_orbitals": [{"eV": 1.67, "spin": "up", "filling": 1.0, "share_on_the_near_atoms": 0.81, "largest_shares": {"Si135": 0.2, "Si103": 0.13, "Si97": 0.1, "Si114": 0.09}}, {"eV": 1.83, "spin": "down", "filling": 1.0, "share_on_the_near_atoms": 0.81, "largest_shares": {"Si135": 0.19, "Si103": 0.12, "Si114": 0.11, "Si97": 0.1}}, {"eV": 2.27, "spin": "up", "filling": 1.0, "share_on_the_near_atoms": 0.78, "largest_shares": {"Si114": 0.18, "Si135": 0.12, "Si103": 0.1, "Si97": 0.1}}, {"eV": 3.47, "spin": "down", "filling": 0.0, "share_on_the_near_atoms": 0.69, "largest_shares": {"Si114": 0.16, "Si135": 0.12, "Si97": 0.09, "Si103": 0.08}}, {"eV": 3.67, "spin": "up", "filling": 0.0, "share_on_the_near_atoms": 0.57, "largest_shares": {"Si97": 0.12, "Si103": 0.1, "Si114": 0.09, "Si135": 0.04}}, {"eV": 3.77, "spin": "down", "filling": 0.0, "share_on_the_near_atoms": 0.52, "largest_shares": {"Si97": 0.12, "Si103": 0.1, "Si114": 0.07, "C107": 0.04}}], "included_correction_for_periodic_images_eV": 0.08, "near_atoms_angstrom": {"Si97": [1.29, 0.55, -1.0], "Si114": [0.12, -1.77, 0.08], "Si103": [-1.34, 0.7, -1.03], "Si135": [-0.04, 0.53, 1.87], "C115": [-2.95, 0.01, -0.13], "C107": [2.97, -0.02, -0.08], "C128": [-1.5, -2.49, 0.82], "C136": [-0.01, 2.49, 1.77], "C98": [1.52, 2.49, -0.93], "C96": [0.03, -2.49, -1.78], "Si118": [0.0, 3.14, -0.03], "C104": [-1.52, 2.58, -0.97], "C150": [-1.62, -0.03, 2.7], "C123": [1.62, -2.55, 0.94], "C75": [1.54, -0.02, -2.78], "C84": [-1.53, 0.0, -2.79], "C138": [1.57, 0.02, 2.78]}}, "change of HSE06's formation energy in a cell of twice the area, eV": -0.03, "higher_forms_without_the_electronic_search": {"r²SCAN": [{"eV_higher": 0.09, "net_spin_moment_mu_B": 1}, {"eV_higher": 0.16, "net_spin_moment_mu_B": 1, "new_bonds_angstrom": {"Si103–Si114": 2.53}}]}}, {"charge": "−2", "formation_energy_eV": {"HSE06": 10.27, "HISS": 11.63, "r²SCAN": 9.43}, "in_HSE06": {"net_spin_moment_mu_B": 0, "atoms": [{"atom": "Si114", "bonds_angstrom": {"C128": 1.896, "C96": 1.913, "C123": 1.99, "Si103": 2.443}, "bond_angles_degrees": [100.5, 101.3, 104.7, 105.3, 112.6, 132.3], "iao_charge": 0.64, "iao_charge_in_the_clean_stack": 1.06}, {"atom": "Si103", "bonds_angstrom": {"C115": 2.093, "C104": 2.126, "C84": 2.147, "Si114": 2.443, "Si97": 2.494, "Si135": 2.589}, "iao_charge": 0.53, "iao_charge_in_the_clean_stack": 1.05}, {"atom": "Si97", "bonds_angstrom": {"C98": 1.901, "C75": 1.91, "C107": 1.953, "Si103": 2.494}, "bond_angles_degrees": [100.9, 101.5, 103.6, 104.7, 113.5, 132.7], "iao_charge": 0.59, "iao_charge_in_the_clean_stack": 1.05}, {"atom": "Si135", "bonds_angstrom": {"C150": 1.89, "C136": 1.907, "C138": 1.966, "Si103": 2.589}, "bond_angles_degrees": [98.4, 99.5, 104.6, 108.8, 115.2, 130.7], "iao_charge": 0.55, "iao_charge_in_the_clean_stack": 1.04}], "distances_across_the_defect_angstrom": {"Si114–Si103": 2.44, "Si103–Si97": 2.49, "Si103–Si135": 2.59, "Si114–Si97": 3.1, "Si114–Si135": 3.18, "Si97–Si135": 3.23}, "new_bonds_angstrom": {"Si97–Si103": 2.49, "Si103–Si114": 2.44, "Si103–Si135": 2.59}, "largest_move_of_a_host_atom_angstrom": {"within 5 Å": 0.63, "beyond": 0.12}, "localised_orbitals": [{"eV": 2.15, "spin": "both", "filling": 1.0, "share_on_the_near_atoms": 0.8, "largest_shares": {"Si135": 0.23, "Si103": 0.12, "Si97": 0.09, "C84": 0.09}}, {"eV": 2.38, "spin": "both", "filling": 1.0, "share_on_the_near_atoms": 0.79, "largest_shares": {"Si114": 0.18, "Si97": 0.13, "Si103": 0.13, "C104": 0.07}}], "included_correction_for_periodic_images_eV": 0.33, "near_atoms_angstrom": {"Si103": [-1.02, 0.38, -0.64], "Si114": [-0.13, -1.84, -0.12], "Si97": [1.42, 0.69, -1.03], "Si135": [-0.16, 0.71, 1.78], "C104": [-1.44, 2.45, -0.9], "C123": [1.5, -2.44, 0.84], "C115": [-2.99, -0.04, -0.07], "C107": [3.01, 0.01, -0.11], "C138": [1.48, 0.08, 2.66], "C84": [-1.45, -0.05, -2.7], "C128": [-1.59, -2.57, 0.85], "Si118": [0.02, 3.15, -0.02], "C150": [-1.66, 0.0, 2.7], "C98": [1.59, 2.58, -0.95], "C136": [-0.02, 2.61, 1.81], "C96": [0.04, -2.59, -1.88], "C75": [1.6, -0.02, -2.79]}}, "change of HSE06's formation energy in a cell of twice the area, eV": 0.01}], "to_add_to_HSE06's_formation_energies_eV": {"with C from 4H-SiC that is in equilibrium with the element Si": -0.55}, "charges_tried_and_not_held": {"r²SCAN": {"+4": "a hole lay in the stack's own filled states, wholly or in part", "+3": "a hole lay in the stack's own filled states, wholly or in part"}}, "agreement_of_the_functionals": {"formation_energies_of_one_sign": "5 of 5"}, "run_times": ["r²SCAN relaxation in our DFT code, 51 runs (264 to 265 atoms): 40 to 787 s each on 16 vCPUs (AMD EPYC, AMD EPYC 9755, Intel Xeon, Intel Xeon 6975P-C).", "search of the defect's forms with the learned potential PET-MAD, 2 runs (264 atoms): 483 to 626 s each on 16 vCPUs (AMD EPYC).", "r²SCAN single point with a search for lower states in our DFT code, 6 runs (264 to 265 atoms): 95 to 371 s each on 16 vCPUs (AMD EPYC, Intel Xeon).", "r²SCAN rough single points on the proposed forms in our DFT code, 4 runs (264 atoms): 68 to 176 s each on 16 vCPUs (AMD EPYC, AMD EPYC 9755, Intel Xeon).", "relaxations with a learned potential, and not DFT, 10 runs (264 atoms): 4 to 15 s each on one shared H100.", "HSE06 relaxation in our DFT code, 7 runs (264 to 265 atoms): 199 to 2,092 s each on 16 vCPUs (AMD EPYC, Intel Xeon).", "HSE06 single point with a search for lower states in our DFT code (265 atoms): 29 s on one H200.", "HSE06 single point with a search for lower states in our DFT code, 13 runs (264 atoms): 648 to 3,595 s each on 32 vCPUs (AMD EPYC, AMD EPYC 9755, Intel Xeon).", "HISS single point with a search for lower states in our DFT code, 5 runs (264 atoms): 518 to 668 s each on 32 vCPUs (AMD EPYC, Intel Xeon).", "HISS single point with a search for lower states in our DFT code (265 atoms): 60 s on one H100.", "TASK single point with a search for lower states in our DFT code, 6 runs (264 to 265 atoms): 78 to 715 s each on 16 vCPUs (AMD EPYC, Intel Xeon).", "HSE06 relaxation in our DFT code (530 atoms): 26 s on one H100.", "HSE06 relaxation in our DFT code, 3 runs (529 atoms): 436 to 699 s each on 32 vCPUs (AMD EPYC).", "HSE06 relaxation in our DFT code, 2 runs (529 atoms): 993 to 2,777 s each on 60 vCPUs (AMD EPYC)."]}